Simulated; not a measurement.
{"conductor": "NiSi (MnP type)", "space_group": "Pnma", "boundary": "(110) twin boundary", "disorientation_deg": 67, "guest": "Cu in place of Si", "series": ["The resistance that guests add to the (110) twin boundary of NiSi (MnP type)", "The resistance that Cu adds to conductors' grain boundaries"], "method": "Landauer transmission at zero bias between two semi-infinite perfect crystals, from plane-wave PAW DFT in our DFT code, in r²SCAN, PBEsol and LAK (the meta-GGA of Lebeda, Aschebrock and Kümmel), all on one structure. The junction's potential comes from a slab of 138 atoms, with about 15 Å or more of each crystal, k-points that span 38 Å or more, a Gaussian smearing of 0.1 eV and no search for lower electronic states. Each crystal's potential comes from a bulk run of its own. The plane waves fade out smoothly around 480 eV in r²SCAN, 360 eV in PBEsol and 570 eV in LAK. The conductance per area, G, is averaged over the electrons' energies at 300 K, with the atoms at rest, and is summed over 1,081 inequivalent k-points in r²SCAN, which the program refined. With G₁ and G₂ the perfect crystals' ballistic conductances, the specific resistance is 1/G − (1/G₁ + 1/G₂)/2, a formula that takes the arriving electrons' directions to be randomised. 1 fΩ m² is 10⁻¹⁵ Ω m². Those sizes and methods are of the cell with 2.94 guests per nm². The clean boundary has the same cutoffs, in its own repeat.", "structure_found_by": "The clean boundary is flat, ordered and at 0 K. 999 trials on interatomic potentials, ranked by the learned potential PET-MAD, proposed its forms, at the crystal's own composition. r²SCAN relaxed the best in a periodic bicrystal, whose boundaries are about 13 Å apart, and this is the lowest that ended soundly, or the simplest that ties with it. It was then set between two perfect crystals at r²SCAN's lattice, which were held at the offset of that bicrystal's grains, and r²SCAN relaxed the 18 Å between them again, in a slab with about 7 Å or more of each. At 1.47 guests per nm², a learned potential proposed the guest's sites, r²SCAN relaxed 5 of them, and the lowest sound one was taken. Each denser cell starts from that site in a smaller repeat, with no new search, so it needn't be the lowest form at its coverage, and whether it would form wasn't calculated. Every cell was relaxed as a bicrystal with guests at one of its two boundaries, whose grains could part and slide, and then between perfect crystals as the clean one was. The guests are an ordered array, and not a random one. The dilute guest had no moment over 0.1 μB, so no cell has spin.", "tests": "On 15 ordered grain boundaries in 11 conductors, 25 Å of each crystal in the slab changed the resistance by at most 0.5%. Relaxing a region about 10 Å thicker around each of those boundaries changed its resistance by at most 2%. As a second code, SIESTA with TBtrans repeated 200 of our smaller ordered boundaries in PBEsol, on the same structures and by the same formula. Of those, 95 had a guest, and 183 were drawn at random. It gave no result on 2 more. Our DFT code's whole resistance differed from SIESTA's by a median 1.3%, and by at most 20%. In seven null tests, in which the guest was the host's own atom in a shaken supercell, the resistance came within 1.5% of the clean boundary's, and our margin for a real change is twice that. Without the refined run, what the guests add in the main method moved by a median 0.2% of the clean boundary's resistance, and by at most 3%, in 51 cells of 19 cases. A null test at copper's coherent twin was then 3.6% off, so without that run the margin is 7% at a boundary that reflects under a tenth.", "lab_check": "We found no usable measurement of what a known amount of an impurity adds to a boundary's resistance. On elemental metals' clean boundaries this method missed its lab check, as in earlier studies, since real polycrystals resisted up to several times as much.", "the_dilute_site": {"about": "In r²SCAN, PBEsol and RPBE, on r²SCAN's structures, scaled to each method's lattice, at a fixed length and at 0 K. A negative energy favours the boundary over the guest's lowest such site in the bulk. In 20 tests, twice the area moved such an energy by about 0.04 eV on average (3 to 6% of the mean size), and by 0.2 eV at most. The lab check above isn't of these energies.", "sort": "in place of Si", "distance_from_the_boundary's_plane_A": 0.31, "segregation_energy_eV": {"r²SCAN": -0.66, "PBEsol": -0.66, "RPBE": -0.6}}, "by_coverage": [{"guests_per_nm2": 1.47, "guests'_spacing_along_their_rows_and_between_those_A": [8.3, 8.2], "doubts": ["Some of these results are doubtful; see the notes after them."], "results": {"r²SCAN": {"specific_resistance_fOhm_m2": 1.25, "conductance_per_fOhm_m2": 0.3449, "perfect_crystal's_ballistic_conductance_per_fOhm_m2": 0.605, "percent_of_channels_reflected": 43.0, "program's_estimate_of_the_k_sum's_error_in_the_conductance_percent": 0.6}, "PBEsol": {"specific_resistance_fOhm_m2": 1.21, "conductance_per_fOhm_m2": 0.353, "perfect_crystal's_ballistic_conductance_per_fOhm_m2": 0.617, "percent_of_channels_reflected": 42.8, "program's_estimate_of_the_k_sum's_error_in_the_conductance_percent": 0.6}, "LAK": {"specific_resistance_fOhm_m2": 1.27, "conductance_per_fOhm_m2": 0.3399, "perfect_crystal's_ballistic_conductance_per_fOhm_m2": 0.599, "percent_of_channels_reflected": 43.3, "program's_estimate_of_the_k_sum's_error_in_the_conductance_percent": 0.6}}, "clean_boundary's_specific_resistance_fOhm_m2": {"r²SCAN": 1.17, "PBEsol": 1.15, "LAK": 1.19}, "added_resistance_fOhm_m2": {"r²SCAN": 0.08, "PBEsol": 0.06, "LAK": 0.09}, "added_as_percent_of_the_clean": {"r²SCAN": 7, "PBEsol": 6, "LAK": 7}, "agreement": "All 3 methods with a value have it raise the resistance, by 6% to 7%.", "in_r²SCAN": {"guest's_neighbours_within_1.25_times_its_shortest_bonds_A": {"Si": [2.37, 2.47, 2.49], "Ni": [2.44, 2.45, 2.46, 2.48, 2.58, 2.62, 2.63]}, "widening_over_the_clean_boundary_A": -0.05, "grains'_slide_from_the_start_A": 0.02, "largest_change_in_a_distance_under_3.5_A_from_the_start_A": 0.02, "guest's_Bader_charge_e": 0.0}, "notes_on_the_results": {"doubts": ["In r²SCAN and PBEsol and LAK this cell or the clean one lacks the second, refined self-consistent run, so their difference is less sure."]}}, {"guests_per_nm2": 2.94, "guests'_spacing_along_their_rows_and_between_those_A": [5.6, 6.1], "doubts": ["Some of these results are doubtful; see the notes after them."], "results": {"r²SCAN": {"specific_resistance_fOhm_m2": 1.53, "conductance_per_fOhm_m2": 0.3141, "perfect_crystal's_ballistic_conductance_per_fOhm_m2": 0.605, "percent_of_channels_reflected": 48.1, "program's_estimate_of_the_k_sum's_error_in_the_conductance_percent": 0.6}, "PBEsol": {"specific_resistance_fOhm_m2": 1.47, "conductance_per_fOhm_m2": 0.3235, "perfect_crystal's_ballistic_conductance_per_fOhm_m2": 0.617, "percent_of_channels_reflected": 47.5, "program's_estimate_of_the_k_sum's_error_in_the_conductance_percent": 0.6}, "LAK": {"specific_resistance_fOhm_m2": 1.58, "conductance_per_fOhm_m2": 0.3074, "perfect_crystal's_ballistic_conductance_per_fOhm_m2": 0.599, "percent_of_channels_reflected": 48.7, "program's_estimate_of_the_k_sum's_error_in_the_conductance_percent": 0.6}}, "clean_boundary's_specific_resistance_fOhm_m2": {"r²SCAN": 1.17, "PBEsol": 1.15, "LAK": 1.19}, "added_resistance_fOhm_m2": {"r²SCAN": 0.36, "PBEsol": 0.32, "LAK": 0.4}, "added_as_percent_of_the_clean": {"r²SCAN": 31, "PBEsol": 28, "LAK": 33}, "agreement": "All 3 methods with a value have it raise the resistance, by 28% to 33%.", "in_r²SCAN": {"guest's_neighbours_within_1.25_times_its_shortest_bonds_A": {"Si": [2.37, 2.46, 2.5], "Ni": [2.44, 2.45, 2.46, 2.47, 2.58, 2.62, 2.63]}, "widening_over_the_clean_boundary_A": -0.08, "grains'_slide_from_the_start_A": 0.04, "largest_change_in_a_distance_under_3.5_A_from_the_start_A": 0.09, "guest's_Bader_charge_e": 0.01}, "notes_on_the_results": {"doubts": ["In r²SCAN and PBEsol and LAK this cell or the clean one lacks the second, refined self-consistent run, so their difference is less sure."]}}], "the_boundary": {"about": "In r²SCAN, for the clean boundary in the periodic bicrystal. A bond joins unlike atoms within 2.94 Å. An atom is disturbed if its neighbours lie, as a root mean square, over a tenth of the shortest bond from their places in either grain.", "lattice_constants_A": [5.111, 3.345, 5.569], "energy_J_m2": 0.647, "excess_volume_A3_per_A2": -0.05, "repeat's_area_A2": 34.0, "the_boundary's_plane_is": "a glide plane", "disturbed_atoms_per_nm2": 35.3, "net_bonds_missing_per_nm2": 0.0, "shortest_distances_A": {"bicrystal": {"Ni–Ni": 2.6, "Ni–Si": 2.25, "Si–Si": 2.5}, "bulk": {"Ni–Ni": 2.64, "Ni–Si": 2.26, "Si–Si": 2.65}}}, "structure_at_2.94_guests_per_nm2": {"guest's_place_among_the_atoms_between_counted_from_0": 24, "repeat_in_the_plane_A": [[5.5689, 0.0, 0.0], [0.0, 6.1081, 0.0]], "lower_crystal": {"fills_the_heights_below_A": 3.462, "vectors_A": [[5.5689, 0.0, 0.0], [0.0, 6.1081, 0.0], [0.0, -1.8314, 2.7987]], "atoms_A": [["Ni", 8.011, 5.073, 5.582], ["Ni", 5.226, 6.23, 8.338], ["Ni", 5.907, 8.368, 9.737], ["Ni", 8.691, 7.211, 6.981], ["Si", 4.638, 5.805, 6.061], ["Si", 7.423, 5.498, 7.859], ["Si", 9.279, 7.636, 9.258], ["Si", 6.494, 7.943, 7.46]]}, "atoms_between_A": [["Si", 3.711, 5.197, 3.667], ["Ni", 0.34, 5.926, 4.139], ["Ni", 3.128, 2.945, 4.176], ["Si", 0.932, 3.677, 4.664], ["Si", 1.859, 1.228, 5.053], ["Ni", 5.228, 1.964, 5.525], ["Ni", 2.443, 5.08, 5.595], ["Si", 4.642, 5.811, 6.06], ["Si", 3.73, 3.375, 6.456], ["Ni", 0.339, 4.101, 6.951], ["Ni", 3.126, 1.12, 6.973], ["Si", 0.935, 1.854, 7.439], ["Si", 1.831, 5.534, 7.862], ["Ni", 5.227, 0.157, 8.319], ["Ni", 2.449, 3.274, 8.347], ["Si", 4.651, 4.047, 8.92], ["Si", 3.697, 1.563, 9.245], ["Ni", 0.328, 2.301, 9.66], ["Ni", 3.111, 5.462, 9.714], ["Si", 0.885, 6.102, 10.305], ["Si", 1.897, 3.771, 10.582], ["Ni", 2.352, 1.552, 11.101], ["Ni", 5.313, 4.267, 11.221], ["Si", 4.51, 2.087, 11.574], ["Cu", 3.764, 5.928, 12.163], ["Ni", 0.447, 0.682, 12.506], ["Ni", 3.119, 3.592, 12.515], ["Si", 0.982, 2.869, 12.865], ["Si", 1.826, 5.264, 13.364], ["Ni", 5.246, 4.539, 13.821], ["Ni", 2.486, 1.384, 13.845], ["Si", 4.66, 0.694, 14.323], ["Si", 3.738, 3.092, 14.722], ["Ni", 0.374, 2.393, 15.192], ["Ni", 3.161, 5.373, 15.272], ["Si", 0.956, 4.635, 15.714], ["Si", 1.897, 0.994, 16.083], ["Ni", 5.265, 0.244, 16.598], ["Ni", 2.476, 3.237, 16.657], ["Si", 4.667, 2.496, 17.101], ["Si", 3.759, 4.937, 17.521], ["Ni", 0.378, 4.201, 17.988], ["Ni", 3.16, 1.075, 18.025], ["Si", 0.97, 0.346, 18.507], ["Si", 1.889, 2.786, 18.911], ["Ni", 5.263, 2.055, 19.376], ["Ni", 2.48, 5.048, 19.435], ["Si", 4.68, 4.311, 19.912], ["Si", 3.752, 0.65, 20.307], ["Ni", 0.378, 6.028, 20.791], ["Ni", 3.161, 2.902, 20.826], ["Si", 0.963, 2.172, 21.302]], "upper_crystal": {"fills_the_heights_above_A": 21.505, "vectors_A": [[-5.5689, 0.0, 0.0], [0.0, -6.1081, 0.0], [0.0, 1.8314, 2.7987]], "atoms_A": [["Ni", -2.412, 1.065, 18.028], ["Ni", 0.372, -0.092, 20.784], ["Ni", -0.308, -2.23, 22.183], ["Ni", -3.093, -1.073, 19.428], ["Si", 0.96, 0.333, 18.507], ["Si", -1.825, 0.64, 20.305], ["Si", -3.681, -1.498, 21.704], ["Si", -0.896, -1.805, 19.907]]}}, "run_times": ["r²SCAN relaxation between two leads, in our DFT code (92 atoms): 12 s on one H200.", "r²SCAN relaxation of a bicrystal and its third vector, in our DFT code (144 atoms): 306 s on 32 vCPUs (Intel Xeon).", "r²SCAN relaxation of a bicrystal and its third vector, in our DFT code (144 atoms): 18 s on one H200.", "r²SCAN relaxation between two leads, in our DFT code, 2 runs (92 to 184 atoms): 110 to 188 s each on 32 vCPUs (AMD EPYC).", "r²SCAN transmission in our DFT code, 3 runs (138 to 276 atoms): 1,313 to 9,216 s each on 32 vCPUs (AMD EPYC, AMD EPYC 9755).", "PBEsol transmission in our DFT code, 3 runs (138 to 276 atoms): 1,944 to 7,177 s each on 32 vCPUs (AMD EPYC 9755, Intel Xeon).", "LAK transmission in our DFT code, in which at least one calculation stopped for want of memory (276 atoms): 1,177 s on 32 vCPUs (AMD EPYC 9755).", "LAK transmission in our DFT code (276 atoms): 480 s on one H100.", "LAK transmission in our DFT code, 2 runs (138 atoms): 2,251 to 4,557 s each on 32 vCPUs (Intel Xeon).", "r²SCAN relaxation of a bicrystal and its third vector, in our DFT code, 2 runs (72 atoms): 42 to 86 s each on 16 vCPUs (AMD EPYC)."]}